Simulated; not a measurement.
{"formula": "CsClO4", "space_group": "Pnma", "property": "Seebeck coefficient against doping and temperature", "of": {"carriers": "holes"}, "method": {"name": "Boltzmann equation at a constant relaxation time, on r²SCAN's bands with spin–orbit coupling", "program": "The DFT code and BoltzTraP2 26.3.1", "known_error": "In our only tests with gaps over 1 eV in r²SCAN, on three oxides and TiCoSb, whose gaps reach 2.2 eV, it fell short of all 14 measured coefficients, typically by a third. Our checks add no k-points between the lines that a note describes, so a value can occasionally be off by several times what they show, above all where many bands cross near an edge, as in a supercell."}, "notes": ["Each mass is that of one parabolic band with as many holes and the same conductivity or Seebeck coefficient.", "The values without an axis are for grains of all orientations side by side.", "While one sign of carrier conducts, the coefficient depends on how the relaxation time changes with energy, and not on its length. The second set of values has scattering in proportion to the density of states, which in doped crystals missed measurements by more, nearly always falling short, and sometimes had the wrong sign.", "Doping only moves the Fermi level in the static crystal's bands, which is crude at 10²¹ per cm³. Phonon drag and polarons are left out, and whether the crystal can be so doped or so heated isn't calculated.", "The remaining notes are on the crystal's structure and ground state.", "The gap in r²SCAN is typically 20 to 30% too narrow, by our tests."], "caution": "Some of these results are doubtful; see the notes after them.", "values": {"net_doping_per_cm3": [1e+18, 1e+19, 1e+20, 1e+21], "seebeck_coefficient_microvolt_per_K": {"300 K": [871, 672, 474, 276], "600 K": [919, 721, 522, 324], "900 K": [934, 736, 538, 338]}, "seebeck_coefficient_with_scattering_by_density_of_states_microvolt_per_K": {"300 K": [874, 676, 478, 281], "600 K": [935, 736, 538, 340], "900 K": [956, 758, 559, 360]}, "seebeck_coefficient_by_axis_microvolt_per_K": {"a": {"300 K": [860, 661, 463, 264], "600 K": [914, 715, 517, 318], "900 K": [935, 737, 538, 339]}, "b": {"300 K": [886, 688, 490, 292], "600 K": [926, 727, 529, 330], "900 K": [936, 737, 539, 339]}, "c": {"300 K": [855, 656, 458, 260], "600 K": [912, 713, 515, 317], "900 K": [932, 733, 535, 336]}}, "conductivity_over_relaxation_time_1e18_per_ohm_m_s": {"300 K": [0.00055, 0.0055, 0.055, 0.52], "600 K": [0.00036, 0.0036, 0.036, 0.36], "900 K": [0.00028, 0.0028, 0.028, 0.28]}, "conductivity_over_relaxation_time_by_axis_1e18_per_ohm_m_s": {"a": {"300 K": [0.0004, 0.004, 0.039, 0.38], "600 K": [0.00024, 0.0024, 0.024, 0.24], "900 K": [0.00019, 0.0019, 0.019, 0.18]}, "b": {"300 K": [0.00077, 0.0077, 0.077, 0.75], "600 K": [0.00056, 0.0056, 0.056, 0.55], "900 K": [0.00044, 0.0044, 0.044, 0.43]}, "c": {"300 K": [0.00048, 0.0048, 0.048, 0.45], "600 K": [0.00029, 0.0029, 0.029, 0.28], "900 K": [0.00022, 0.0022, 0.022, 0.21]}}, "fermi_level_below_the_valence_band_top_eV": {"300 K": [-0.22, -0.16, -0.1, -0.04], "600 K": [-0.48, -0.36, -0.24, -0.12], "900 K": [-0.75, -0.57, -0.39, -0.21]}, "conductivity_mass_in_electron_masses": {"300 K": [51, 51, 52, 54], "600 K": [77, 77, 77, 79], "900 K": [100, 100, 100, 100]}, "seebeck_mass_in_electron_masses": {"300 K": [19, 19, 19, 18], "600 K": [14, 14, 14, 13], "900 K": [10, 10, 10, 9.9]}, "highest_power_factor_over_relaxation_time_1e10_W_per_m_K2_s": {"300 K": 4.0, "600 K": 3.7, "900 K": 3.2}, "doping_at_that_power_factor_per_cm3": {"300 K": 1e+21, "600 K": 1e+21, "900 K": 1e+21}, "seebeck_coefficient_at_that_power_factor_microvolt_per_K": {"300 K": 276, "600 K": 324, "900 K": 338}, "gap_of_these_bands_eV": 6.58}, "structure": {"cell": {"a": 9.943, "b": 5.951, "c": 7.856}, "sites": [["Cs", "4c", 0.187, 0.25, 0.1621], ["Cl", "4c", 0.0603, 0.25, 0.6962], ["O", "4c", 0.1644, 0.25, 0.5674], ["O", "4c", 0.4288, 0.25, 0.8815], ["O", "8d", 0.0752, 0.0515, 0.8026]], "relaxed_in": "r²SCAN", "starting_structure": "a calculated one from the Materials Project"}, "ground_state": {"method": "r²SCAN", "program": "dft", "energy_above_hull_meV_per_atom": 16, "magnetic_order": "none"}, "notes_on_the_results": {"notes": ["The holes are so heavy that they may hop rather than move in bands, which the calculation assumes.", "The bands have a gap of 6.58 eV, against a gap of 6.58 eV without spin–orbit coupling.", "Within 0.3 eV of their top, the valence bands have maxima at the zone-boundary point k = (0.5, 0, 0.5) (one valley, shared by 2 bands), at the zone-boundary point k = (0, 0, 0.5) (one valley, shared by 2 bands, 0.03 eV lower), at Γ (one valley, shared by 2 bands, 0.05 eV lower), at the zone-boundary point k = (0, 0, 0.5) (one valley, 0.08 eV lower) and further off at other points. Here k is in the reciprocal axes of the conventional cell. Valleys with a barrier of under 15 meV between them count as one. Where two bands cross, the interpolation can make the crossing look like a valley.", "The sums count the calculated bands' states within 1.2 eV of the band edges, with BoltzTraP2's limit on the Fermi function's argument (fd._FD_XMAX) set to 60. For the second set, our script finds the mean squared velocity at each energy in bins of 0.005 meV, on up to eight randomly shifted k-meshes.", "BoltzTraP2 interpolated the bands from 219 k-points that symmetry leaves distinct, and misses further points near the edges by about 1 meV. The crystal's lattice planes lie up to 9.9 Å apart, so each k-point near a band edge was put on a line of 12 across the zone, at right angles to those planes. As a check, the sums were repeated with lines of half as many, and with a Fourier series that is smoother from one line to the next, each time with other random shifts. That changes the given tables of Seebeck coefficients and conductivities by 5% or less, with a coefficient's size taken as at least 86 μV/K and at most 500.", "The highest power factor is sought among the dopings of 10¹⁷ to 10²¹ per cm³ that give the coefficient the carriers' own sign, and leave the Fermi level within 0.5 eV of the gap. At 300, 600 and 900 K it is still rising at one of those limits."]}, "run_times": {"this_property": ["r²SCAN+SOC single point with band energies, 3 runs (24 atoms, 24 k-points): from 20 s (bands at 25 k-points) to 61 s (bands at 57 k-points) on 16 vCPUs, summing to 2.4 min.", "r²SCAN+SOC single point with band energies (24 atoms, 24 k-points, bands at 151 k-points): 10 min on 16 vCPUs (Intel Xeon).", "BoltzTraP2, band interpolation and Boltzmann transport, 3 runs (24 atoms, 16 bands): from 37 s (219 irreducible k-points) to 38 s (151 irreducible k-points) on 4 vCPUs (Intel Xeon), summing to 1.9 min.", "BoltzTraP2, band interpolation and search for valleys (24 atoms, 16 bands, 74 irreducible k-points): 3 s on 4 vCPUs (AMD EPYC).", "Together these used 3.5 vCPU-hours."]}}